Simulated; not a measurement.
{"formula": "TlSbTe2", "space_group": "R-3m", "property": "surface energy and band edges", "of": {"face": "(1 0 -1 4)", "termination": "Te, with TlSb at 0.12 Å beneath it as cut"}, "method": {"name": "r²SCAN+rVV10 on a slab, with HSE06 for the band edges that are marked so", "program": "dft", "known_error": "In our tests on ten faces, ionisation energies were on average 0.4 eV off in HSE06 and 0.8 in r²SCAN, and up to 1.1 and 1.7 too low (MgO), and seven faces' affinities 0.3 and 0.4 eV off on average, and up to 0.9 and 1.2; the surface energy is untested."}, "notes": ["The cut breaks 4.8 Sb–Te (3.09 Å) and 4.8 Tl–Te (3.36 Å) bonds per nm², for the two new faces together.", "The slab is bare and stoichiometric. A learned potential (PET-OMat) chose its cut and starting positions, from which r²SCAN+rVV10 relaxed it, with its middle held. A reconstruction may have been missed.", "The remaining notes are on the crystal's structure and ground state.", "The ground state's two gaps alone don't show whether spin–orbit coupling has inverted the bands.", "Without spin–orbit coupling, a narrow gap in r²SCAN+rVV10 of a compound of Sb, Te, Hg or Tl can be too wide as well as too narrow.", "With spin–orbit coupling a gap in r²SCAN+rVV10 is usually too narrow, unless the bands are inverted, so it needn't be nearer the real one than the gap without."], "caution": "Some of these results are doubtful; see the notes after them.", "structure": {"cell": {"a": 4.438, "c": 23.419}, "sites": [["Tl", "3a", 0, 0, 0], ["Sb", "3b", 0, 0, 0.5], ["Te", "6c", 0, 0, 0.2402]], "relaxed_in": "r²SCAN+rVV10", "starting_structure": "a measured one from the Crystallography Open Database", "slab": {"atoms": 28, "thickness_A": 22.5, "surface_cell": {"a": 4.44, "b": 9.34, "gamma": 90.0}}}, "values": {"surface_energy_J_per_m2": 0.32, "ionisation_energy_eV": 4.38, "electron_affinity_eV": 4.18, "ionisation_energy_hse06_eV": 4.42, "electron_affinity_hse06_eV": 4.1, "gap_at_face_eV": 0.2, "tensile_surface_stress_averaged_over_directions_N_per_m": -0.1, "outer_atoms_move_out_from_slab_middle_A": {"Te": -0.04}}, "ground_state": {"method": "r²SCAN+rVV10", "program": "dft", "energy_above_hull_meV_per_atom": 0, "magnetic_order": "none"}, "notes_on_the_results": {"notes": ["The values leave out spin–orbit coupling, which takes the crystal's gap from 0.20 to 0.07 eV, and can move both band edges. If it inverts the bands, the real face may have states that cross the gap.", "The remaining notes are on the crystal's structure and ground state.", "Learned potentials relaxed some other structures of this formula and put them higher, and DFT didn't calculate them, so one may still be lower."]}, "run_times": {"this_property": ["The learned potential PET-OMat, first guess at the structure, which DFT may not use (4 atoms): 11 s on 4 vCPUs (AMD EPYC).", "The learned potential PET-OMat, screening and relaxations of candidate slabs, 3 runs (at most 128 atoms): from 31 s (1 face) to 2.4 min (13 faces) on 16 vCPUs, summing to 3.5 min.", "r²SCAN+rVV10 relaxation in a fixed cell (20 atoms, 15 k-points, cell with vacuum, 7 steps): 58 s on 4 vCPUs (Intel Xeon 6975P-C).", "r²SCAN+rVV10 relaxation in a fixed cell, 5 runs (cell with vacuum): from 21 s (28 atoms, 15 k-points, 5 steps) to 60 s (48 atoms, 9 k-points, 6 steps) on 16 vCPUs (AMD EPYC), summing to 3.4 min.", "r²SCAN+rVV10 single point, 4 runs: from 17 s (8 atoms, 144 k-points) to 32 s (16 atoms, 12 k-points, cell with vacuum) on 4 vCPUs, summing to 1.7 min.", "r²SCAN+rVV10 single point, 7 runs (cell with vacuum): from 12 s (32 atoms, 4 k-points) to 57 s (48 atoms, 16 k-points) on 16 vCPUs (AMD EPYC), summing to 3.5 min.", "r²SCAN+rVV10 single point, 4 runs: from 13 s (4 atoms, 231 k-points) to 2.5 min (24 atoms, 28 k-points, cell with vacuum) on 4 vCPUs, summing to 3.8 min.", "r²SCAN+rVV10 single point with band energies, 3 runs (cell with vacuum): from 29 s (28 atoms, 21 k-points, bands at 21 k-points) to 95 s (48 atoms, 16 k-points, bands at 20 k-points) on 16 vCPUs (AMD EPYC), summing to 3.5 min.", "r²SCAN+rVV10 single point with band energies (4 atoms, 108 k-points, bands at 1 k-point): 4 s on 4 vCPUs (Intel Xeon 6975P-C).", "HSE06 single point with band energies, 3 runs (4 atoms, 108 k-points): from 10 s (bands at 2 k-points) to 32 s (bands at 3 k-points) on 16 vCPUs, summing to 52 s.", "HSE06 single point, 4 runs (cell with vacuum): from 29 s (16 atoms, 12 k-points) to 91 s (32 atoms, 4 k-points) on 16 vCPUs, summing to 4.1 min.", "r²SCAN+rVV10 relaxation in a fixed cell (16 atoms, 15 k-points, cell with vacuum, 5 steps): 62 s on 4 vCPUs (Intel Xeon Platinum 8488C).", "r²SCAN+rVV10 relaxation in a fixed cell (24 atoms, 15 k-points, cell with vacuum, 6 steps): 22 s on 16 vCPUs (Intel Xeon).", "r²SCAN+rVV10 single point with band energies (24 atoms, 28 k-points, bands at 26 k-points, cell with vacuum): 24 s on 16 vCPUs (AMD EPYC).", "r²SCAN+rVV10 single point with band energies (4 atoms, 196 k-points, bands at 1 k-point): 5 s on 4 vCPUs (AMD EPYC).", "Together these used 5.8 vCPU-hours.", "These runs were for 4 cuts of its faces together."]}}